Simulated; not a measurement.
{"formula": "KLiPa2S5", "space_group": "I4/mcm", "property": "Bader charges", "method": {"name": "r²SCAN, with Bader's analysis of the density", "program": "our DFT code", "known_error": "In our tests on over 100 crystals, our DFT code's and VASP's mean charges of an element differed by 0.01 e in the median, and by about 0.3 e at most, in perchlorates, where our DFT code's match a calculation with all the electrons."}, "notes": ["Sites are numbered by element in the order of the structure's list, and are given only where an element's atoms differ by 0.05 e or more.", "A Bader charge is not an oxidation state: in a salt it's usually smaller, and in an alloy it also counts how the atoms share the space.", "Our own script averages the atoms' charges, and gives any maximum of the density on a bond between two like atoms of a non-metal or metalloid to those atoms.", "The values leave out spin–orbit coupling.", "The remaining notes are on the crystal's structure and ground state.", "Few compounds of Pa have been made, so a missing competing phase is likelier than usual.", "A partly filled 5f shell has several states in r²SCAN, and a calculation can end in one that is up to 0.1 eV per atom above the lowest, with another gap and another ranking of the magnetic orders.", "r²SCAN puts the filled 5f levels of protactinium too high and the empty ones too low, so the real gap may be much wider than r²SCAN's.", "With spin–orbit coupling a gap in r²SCAN is usually too narrow, so it needn't be nearer the real one than the gap without.", "r²SCAN can choose the wrong magnetic order, or give one to a crystal that really has none."], "caution": "The crystal's structure or ground state is in some doubt; see the notes after the results.", "structure": {"cell": {"a": 7.619, "c": 14.012}, "sites": [["K", "4a", 0, 0, 0.25], ["Li", "4b", 0, 0.5, 0.25], ["Pa", "8h", 0.16, 0.66, 0], ["S", "4c", 0, 0, 0], ["S", "16l", 0.1464, 0.6464, 0.3763]], "relaxed_in": "r²SCAN", "starting_structure": "a calculated one from the Alexandria database"}, "values": {"mean_charges_e": {"K": 0.84, "Li": 0.88, "Pa": 2.18, "S": -1.21}, "charges_of_unlike_sites_e": {"S1": -1.16, "S2": -1.23}, "mean_basin_volumes_Å3": {"K": 20.7, "Li": 3.5, "Pa": 19.0, "S": 28.2}}, "ground_state": {"method": "r²SCAN", "program": "our DFT code", "energy_above_hull_meV_per_atom": 0, "magnetic_order": "ferromagnetic", "kind_of_order_is_decided_in_this_method": false}, "notes_on_the_results": {"notes": ["The remaining notes are on the crystal's structure and ground state.", "The ground state's moments on protactinium are the spins alone, without the orbital moments that spin–orbit coupling brings. The real moments on protactinium, and their order, may be quite different, or they may vanish.", "The magnetic order is undecided, since the lowest states are too close to rank with confidence."]}, "run_times": {"this_property": ["Our DFT code, r²SCAN single point with Bader charges (18 atoms, 128 k-points, spin-polarised): 57 s on 16 vCPUs (Intel Xeon)."]}}